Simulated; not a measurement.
{"formula": "ScVO4", "space_group": "I4_1/a", "property": "point defect", "of": {"defect": "V on Sc's site"}, "method": {"name": "HSE06 supercell at one k-point, with the atoms held where r²SCAN left them after a search in PBEsol, and corrected for its size", "program": "VASP 6.6.1, with our DFT code for the band gap and the permittivities, and pydefect 0.10.1 for the correction", "known_error": "This sort of defect wasn't checked systematically, but donors' levels deeper than 0.1 eV were 0.3 eV from measured ones on average, and anion vacancies' 0.5 eV."}, "notes": ["Charges from +2 to −2 were calculated, in a supercell of 96 atoms whose images lie 9.7 Å apart. There, at one mean-value k-point, away from Γ, VASP relaxed 23 defect structures with PBEsol, and then, with r²SCAN, the best at each charge that the defect held. A relaxation stops, often at its first step in the second functional, once it is predicted to gain under 4 meV more in the first or 8 meV in the second, and that gain is counted. One that runs out of steps may have up to 50 meV left. The size correction (after Kumagai and Oba) uses a static permittivity of 16 to 25 by axis.", "Where V has a partly filled d or f shell, its levels are less sure, since its structures and spins are r²SCAN's, and a hybrid too can misplace such a shell.", "Only the nearest neighbours are listed, so longer bonds may be left out.", "The remaining notes are on the crystal's structure and ground state.", "In our tests on thirteen oxides of pentavalent V, the gap in r²SCAN was from 13% narrower than the measured one to 30% wider, and more often wider."], "caution": "Some of these results are doubtful; see the notes after them.", "values": {"host_band_gap_eV": 3.98, "stable_charges": [2, 1, 0, -1], "further_charges_may_be_stable": true, "transition_levels": [{"charges": "+2/+1", "above_valence_band_eV": 0.93, "below_conduction_band_eV": 3.04}, {"charges": "+1/0", "above_valence_band_eV": 1.77, "below_conduction_band_eV": 2.2}, {"charges": "0/-1", "above_valence_band_eV": 3.52, "below_conduction_band_eV": 0.46}]}, "structure": {"origin_choice": 2, "cell": {"a": 4.851, "c": 10.621}, "sites": [["Sc", "4a", 0, 0.25, 0.125], ["V", "4b", 0, 0.25, 0.625], ["O", "16f", 0.1617, 0.0111, 0.2928]], "relaxed_in": "r²SCAN", "starting_structure": "a calculated one from the Open Quantum Materials Database"}, "ground_state": {"method": "r²SCAN", "program": "our DFT code", "energy_above_hull_meV_per_atom": 24, "magnetic_order": "none"}, "notes_on_the_results": {"notes": ["VASP then ran HSE06 on five of the defect's structures and on the perfect cell, with the atoms held. Those are the states that were stable in r²SCAN or might become so, and the hybrid hasn't tested any other charge. The valence-band top is the perfect cell's highest level, moved by r²SCAN's step from its k-point to the true top, and the gap of 4.0 eV is HSE06's by our DFT code.", "A charge of −2 isn't counted, since its last carriers may belong to the host, and stay near the defect only in so small a cell. But it may be a real state of the defect.", "As the Fermi level rises through the gap, the defect's charge seems to go from +2 to +1, then 0, then −1, then −2. (+2/+1) lies 0.93 eV above the valence-band top and 3.04 eV below the conduction-band bottom. (+1/0) lies 1.77 eV above the valence-band top and 2.20 eV below the conduction-band bottom. (0/−1) lies 3.52 eV above the valence-band top and 0.46 eV below the conduction-band bottom. (−1/−2) isn't settled, and came out 3.67 eV above the valence-band top and 0.31 eV below the conduction-band bottom.", "Counting from the valence-band top, the study from r²SCAN's energies, in the same gap, has (+2/+1) at 1.52 eV; (+1/0) at 2.15 eV; (0/−1) at 3.33 eV.", "At a charge of +2, it has 8 O at 1.91 to 2.22 Å, where Sc had 8 O at 2.19 to 2.27 Å. At a charge of +1, with one unpaired electron and 85% of the atoms' spin on one V, it has 8 O at 2.04 to 2.15 Å, where Sc had 8 O at 2.19 to 2.27 Å. At a charge of 0, with two unpaired electrons and 90% of the atoms' spin on one V, it has 8 O at 2.10 to 2.23 Å, where Sc had 8 O at 2.19 to 2.27 Å. At a charge of −1, with three unpaired electrons and 86% of the atoms' spin on two V, it has 8 O at 2.09 to 2.25 Å, where Sc had 8 O at 2.19 to 2.27 Å. At a charge of −2, with two unpaired electrons and 91% of the atoms' spin on three V, it has 8 O at 2.07 to 2.26 Å, where Sc had 8 O at 2.19 to 2.27 Å.", "At a charge of −1, HSE06 leaves a force of 2.5 eV/Å, net of any in the perfect cell, on an atom, so that state might gain up to some tenths of an eV by relaxing.", "In the study in r²SCAN, the last electron at a charge of −1 is bound hardly more deeply, if at all, than one that traps itself in the perfect crystal, which gains 0.53 eV with its self-interaction avoided. So it may belong or pass to the host, and that charge may not be stable. In such a compound of V, HSE06's gap may be too wide as well as too narrow, and the levels' depths err with it.", "The remaining notes are on the crystal's structure and ground state.", "The crystal lies 24 meV per atom above another structure of this formula, a measured one (COD 4501809) in space group I4_1/amd."]}, "run_times": {"this_property": ["Our DFT code, r²SCAN single point (12 atoms, 75 k-points): 4 s on 4 vCPUs (AMD EPYC).", "Our DFT code, HSE06 single point with band energies (12 atoms, 75 k-points, bands at 1 k-point): 24 s on 16 vCPUs (AMD EPYC).", "Our DFT code, r²SCAN single point with band energies (12 atoms, 147 k-points, bands at 4 k-points): 6 s on 4 vCPUs (AMD EPYC).", "Our DFT code, r²SCAN DFPT Γ-point phonons, permittivity and Born charges with their ground state (12 atoms, 128 k-points, further k-points of its own for the field's response): 15 s on 16 vCPUs (AMD EPYC).", "pydefect, finite-size charge corrections, 25 runs: 2 to 4 s each on 4 vCPUs, summing to 68 s.", "Its runs, timed or not, include those on the perfect crystal, and the semilocal search for the defect's structures."]}}